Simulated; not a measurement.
{"formula": "Hf2ZrNiPd3As4", "space_group": "Pm", "property": "Bader charges", "method": {"name": "r²SCAN, with Bader's analysis of the density", "program": "our DFT code", "known_error": "In our tests on over 100 crystals, our DFT code's and VASP's mean charges of an element differed by 0.01 e in the median, and by about 0.3 e at most, in perchlorates, where our DFT code's match a calculation with all the electrons."}, "notes": ["Sites are numbered by element in the order of the structure's list, and are given only where an element's atoms differ by 0.05 e or more.", "A Bader charge is not an oxidation state: in a salt it's usually smaller, and in an alloy it also counts how the atoms share the space.", "Our own script averages the atoms' charges, and gives any maximum of the density on a bond between two like atoms of a non-metal or metalloid to those atoms.", "Electrons between the atoms, as in an electride, count as an atom's unless the density has a maximum there.", "The values leave out spin–orbit coupling."], "values": {"mean_charges_e": {"Hf": 1.7, "Zr": 1.73, "Ni": -0.17, "Pd": -0.47, "As": -0.88}, "charges_of_unlike_sites_e": {"Pd1": -0.48, "Pd2": -0.42, "Pd3": -0.53, "As1": -0.75, "As2": -0.72, "As3": -0.89, "As4": -1.17}, "mean_basin_volumes_Å3": {"Hf": 13.7, "Zr": 13.8, "Ni": 13.0, "Pd": 18.3, "As": 21.0}}, "structure": {"cell": {"a": 6.56, "b": 3.882, "c": 7.589, "beta": 90.13}, "sites": [["Hf", "1a", 0, 0, 0], ["Hf", "1a", 0.4947, 0, 0.8733], ["Zr", "1b", 0.5731, 0.5, 0.4927], ["Ni", "1b", 0.6656, 0.5, 0.1231], ["Pd", "1a", 0.4095, 0, 0.2411], ["Pd", "1a", 0.8875, 0, 0.616], ["Pd", "1b", 0.1844, 0.5, 0.7416], ["As", "1a", 0.2851, 0, 0.5537], ["As", "1a", 0.8008, 0, 0.2939], ["As", "1b", 0.2768, 0.5, 0.0674], ["As", "1b", 0.7789, 0.5, 0.8221]], "relaxed_in": "r²SCAN", "starting_structure": "a calculated one from the Open Quantum Materials Database"}, "ground_state": {"method": "r²SCAN", "program": "our DFT code", "energy_above_hull_meV_per_atom": 18, "magnetic_order": "none"}, "run_times": {"this_property": ["Our DFT code, r²SCAN single point with Bader charges (11 atoms, 448 k-points): 46 s on 16 vCPUs (Intel Xeon)."]}}